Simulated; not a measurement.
{"formula": "Sr4PdO6", "space_group": "R-3c", "property": "electric field gradients and quadrupole couplings", "method": {"name": "r²SCAN", "program": "dft", "known_error": "In our tests on 74 crystals, 83 quadrupole couplings of various elements lay typically 10% from the measured ones, and within 25% four times in five, though small ones can be far off."}, "notes": ["The gradients are for atoms at rest. Vzz is the tensor's principal value of largest size. A coupling is the size of eQVzz/h, for the isotope's tabulated quadrupole moment Q (Stone, IAEA, INDC(NDS)-0833, 2021). A site's number counts its element's sites in the structure's order.", "The remaining notes are on the crystal's structure and ground state.", "In our tests on compounds of Rh, Ir, Pd, Pt or Au with oxygen or a halogen, the gap in r²SCAN was typically 30 to 50% narrower than HSE06's, which may itself be too wide."], "values": {"sites": {"Sr1": {"Vzz_1e21_V_per_m2": -16.9, "asymmetry": 0.0, "isotope": "87Sr", "quadrupole_coupling_size_MHz": 125, "highest_NQR_line_MHz": 20.8}, "Sr2": {"Vzz_1e21_V_per_m2": -8.11, "asymmetry": 0.12, "isotope": "87Sr", "quadrupole_coupling_size_MHz": 59.8, "highest_NQR_line_MHz": 9.96}, "Pd": {"Vzz_1e21_V_per_m2": null}, "O": {"Vzz_1e21_V_per_m2": 12.9, "asymmetry": 0.15, "Vzz_axis": "towards a neighbouring Pd", "isotope": "17O", "quadrupole_coupling_size_MHz": 7.96, "highest_NQR_line_MHz": 2.38}}}, "structure": {"cell": {"a": 9.725, "c": 11.901}, "sites": [["Sr", "6a", 0, 0, 0.25], ["Sr", "18e", 0.3696, 0, 0.25], ["Pd", "6b", 0, 0, 0], ["O", "36f", 0.0271, 0.1848, 0.4004]], "relaxed_in": "r²SCAN", "starting_structure": "a calculated one from the Materials Project"}, "ground_state": {"method": "r²SCAN", "program": "dft", "energy_above_hull_meV_per_atom": 0, "magnetic_order": "none"}, "notes_on_the_results": {"notes": ["In 10²¹ V/m², Vzz comes out as +0.91 (asymmetry 0.00) at Pd. That isn't given as a value, since it's what is left of large parts that cancel, on which our codes have disagreed.", "By Löwdin's projections, O's p orbital along the axis of Vzz holds 1.44 electrons, and the two across it 1.75 each on average. These counts move charge from anions to cations, so they compare only between sites with like neighbours, and to about 0.03 electron. They can explain a change of tens of percent in a gradient, but no smaller one."]}, "run_times": {"this_property": ["r²SCAN single point with electric field gradients (22 atoms, 128 k-points): 9 s on 4 vCPUs (AMD EPYC).", "r²SCAN single point (22 atoms, 128 k-points): 39 s on 4 vCPUs (Intel Xeon).", "Together these used 3.2 vCPU-minutes."]}}